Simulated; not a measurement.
{"formula": "Fr2NbIBr5", "space_group": "I4mm", "property": "electric field gradients and quadrupole couplings", "method": {"name": "r²SCAN+rVV10", "program": "dft", "known_error": "In our tests on 74 crystals, none a known magnet or with a U, 83 quadrupole couplings lay typically 10% from the measured ones, but small ones can be far off, and in four salts with nearly degenerate d orbitals Fe's Mössbauer splittings were mostly 1.6 to 3 times too large."}, "notes": ["The gradients are for atoms at rest. Vzz is the tensor's principal value of largest size. A coupling is the size of eQVzz/h, for the isotope's tabulated quadrupole moment Q (Stone, IAEA, INDC(NDS)-0833, 2021). A site's number counts its element's sites in the structure's order.", "Spin–orbit coupling is left out, which can move the gradients at and beside I. In our tests it moved some heavy elements' by next to nothing, and Bi's in Bi₂Se₃ by over half.", "We haven't compared a gradient at Fr with measurement, so the known error doesn't cover it.", "The remaining notes are on the crystal's structure and ground state.", "Nearly all the compounds of Fr from which the hull is built are copies of like elements' compounds, so a missing competing phase is likelier than usual.", "Without a U, the gap in r²SCAN+rVV10 of a compound with moments on an open d shell can be several times too narrow.", "r²SCAN+rVV10 can choose the wrong magnetic order, or give one to a crystal that really has none."], "caution": "The crystal's structure or ground state is in some doubt; see the notes after the results.", "values": {"sites": {"Fr": {"Vzz_1e21_V_per_m2": -6.12, "asymmetry": 0.25}, "Nb": {"Vzz_1e21_V_per_m2": 12.7, "asymmetry": 0.14, "isotope": "93Nb", "quadrupole_coupling_size_MHz": 98.5, "highest_NQR_line_MHz": 16.4}, "I": {"Vzz_1e21_V_per_m2": 28.1, "asymmetry": 0.42, "isotope": "127I", "quadrupole_coupling_size_MHz": 468, "highest_NQR_line_MHz": 136}, "Br1": {"Vzz_1e21_V_per_m2": 17.9, "asymmetry": 0.53, "Vzz_axis": "along c (towards a neighbouring Nb)", "isotope": "79Br", "quadrupole_coupling_size_MHz": 134, "highest_NQR_line_MHz": 69.9}, "Br2": {"Vzz_1e21_V_per_m2": 16.4, "asymmetry": 0.3, "Vzz_axis": "at right angles to c (towards a neighbouring Nb)", "isotope": "79Br", "quadrupole_coupling_size_MHz": 123, "highest_NQR_line_MHz": 62.3}}}, "structure": {"cell": {"a": 7.767, "c": 10.962}, "sites": [["Fr", "4b", 0, 0.5, 0], ["Nb", "2a", 0, 0, 0.249], ["I", "2a", 0, 0, 0.5064], ["Br", "2a", 0, 0, 0.0114], ["Br", "8c", 0.2348, 0.2348, 0.2507]], "relaxed_in": "r²SCAN+rVV10", "starting_structure": "a guess, made by putting other elements into another crystal's structure, with its cell estimated from like compounds, by learned potentials and a fit to DFT's volumes"}, "ground_state": {"method": "r²SCAN+rVV10", "program": "dft", "energy_above_hull_meV_per_atom": 5, "magnetic_order": "ferromagnetic", "kind_of_order_is_decided_in_this_method": false}, "notes_on_the_results": {"notes": ["By Löwdin's projections, Br1's p orbital along the axis of Vzz holds 1.70 electrons, and the two across it 1.88 each on average; Br2's p orbital along the axis of Vzz holds 1.70 electrons, and the two across it 1.87 each on average. These counts move charge from anions to cations, so they compare only between sites with like neighbours, and to about 0.03 electron. In our tests an imbalance of under 0.2 electron followed the gradient poorly.", "The gradients are those of the magnetic state, whose order, uneven filling of the orbitals or slight distortion can give a site a gradient or an asymmetry that the structure's symmetry forbids. Where it makes a site's atoms differ, the largest is given. Vzz runs from −6.12 to +3.69 at Fr. An NQR line leaves out the hyperfine field of that order, which would split it.", "The remaining notes are on the crystal's structure and ground state.", "The magnetic order is undecided, since the lowest states are too close to rank with confidence.", "A distortion to a lower symmetry shifts atoms by up to 0.01 Å, which is averaged out in the structure that is given."]}, "run_times": {"this_property": ["r²SCAN+rVV10 single point with electric field gradients (9 atoms, 5×5×5 k-mesh, spin-polarised): 48 s on 16 vCPUs (Intel Xeon).", "r²SCAN+rVV10 single point (9 atoms, 5×5×5 k-mesh, spin-polarised): 70 s on 16 vCPUs (Intel Xeon).", "Together these used 31 vCPU-minutes."]}}